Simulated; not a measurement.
{"formula": "BaCo4InO7", "space_group": "P1", "property": "orbital make-up of the electronic states", "method": {"name": "r²SCAN+U (U = 2.3 eV on Co), with Löwdin's projections of the states", "program": "our DFT code", "known_error": "In our tests on eleven compounds of Cr to Ni, VASP's U, which acts on other orbitals than our DFT code's, gave the d states 1 to 9 points more of the valence edge, in one made the lowest empty state another band's, and moved the d states' centre up by up to 0.4 eV and the anion's p down by up to 0.6 in the five where those were compared, while another choice of orbitals often changes a share by 10 to 60% of itself."}, "notes": ["Our DFT code projects the states on free atoms' orbitals, made orthogonal by Löwdin's method, and our own script averages over energy, so counts and shares are approximate.", "A shell's centre is the mean energy of the middle 80% of its filled states, over all its element's atoms, and its marks are the means around their 10% and 90% points. Its count includes its share of the bonds, so a formally empty shell has one too.", "What a shell has below the lowest energy that is counted, as in the 2s bands of N, O and F, is left out, so its count can be short.", "Energies are from the valence-band top, and states are counted down to −12 eV, or −17 for Ba 5p and In 5s. A shell may have gaps between its marks, so its centre is a mean and needn't be a level. Weight in a distant band can pull a mark far out, and the centre too.", "The U lowers the filled states of the shell that it acts on and raises the empty ones, so these figures depend on its size.", "The shares of the highest filled and the lowest empty state are means over any states that are degenerate with them. Those within 0.3 eV can differ, since a flatter band nearby can outweigh that state.", "The rest of the states lies in shells that aren't named, such as most elements' outer s, or in no orbital, as between the atoms. Most metals' empty p shells aren't projected on, so their neighbours' counts and shares take in part of that weight.", "The empty d shell of Ba is projected on for the shares, and not for the counts.", "The d shell of Ba is wide enough to take in part of the neighbours' states, so its weight in the filled states can be too high.", "These states are calculated without spin–orbit coupling, which would split Ba 5p and In 5p.", "The remaining notes are on the crystal's structure and ground state.", "In our tests on oxides, the gap in r²SCAN with a U missed measured ones by 0.5 eV on average, and was about as often too wide as too narrow.", "r²SCAN+U can choose the wrong magnetic order, or give one to a crystal that really has none.", "With a U, an order of the d orbitals can distort a crystal far more than it really does."], "caution": "The crystal's structure or ground state is in some doubt; see the notes after the results.", "values": {"filled_shells": {"Ba 5p": {"electrons_per_atom": 5.9, "centre_eV": -12.09, "lower_mark_eV": -12.2, "upper_mark_eV": -11.8}, "Co 3d": {"electrons_per_atom": 7.1, "centre_eV": -3.32, "lower_mark_eV": -6.5, "upper_mark_eV": -0.6}, "In 5s": {"electrons_per_atom": 0.5, "centre_eV": -5.95, "lower_mark_eV": -7.2, "upper_mark_eV": -2.7}, "In 5p": {"electrons_per_atom": 0.7, "centre_eV": -4.44, "lower_mark_eV": -6.2, "upper_mark_eV": -1.8}, "O 2p": {"electrons_per_atom": 5.2, "centre_eV": -3.44, "lower_mark_eV": -5.9, "upper_mark_eV": -1.1}}, "shares_within_0.3_eV_of_the_valence_band_top_percent": {"Co 3d": 59, "O 2p": 38, "Ba 5d": 1, "the rest": 2}, "shares_within_0.3_eV_of_the_conduction_band_bottom_percent": {"Co 3d": 78, "O 2p": 19, "the rest": 2}, "shares_of_the_highest_filled_state_percent": {"Co 3d": 55, "O 2p": 43, "the rest": 2}, "shares_of_the_lowest_empty_state_percent": {"Co 3d": 80, "O 2p": 16, "In 5s": 1, "Ba 5d": 1, "the rest": 3}}, "structure": {"cell": {"a": 6.215, "b": 6.236, "c": 10.156, "alpha": 90.29, "beta": 90.16, "gamma": 119.88}, "sites": [["Ba", "1a", 0, 0, 0], ["Ba", "1a", 0.3281, 0.6735, 0.5052], ["Co", "1a", 0.0117, 0.498, 0.8145], ["Co", "1a", 0.3216, 0.1593, 0.3152], ["Co", "1a", 0.4831, 0.9994, 0.8149], ["Co", "1a", 0.5051, 0.5236, 0.8196], ["Co", "1a", 0.6574, 0.3375, 0.5647], ["Co", "1a", 0.6698, 0.3347, 0.0654], ["Co", "1a", 0.8175, 0.6835, 0.3151], ["Co", "1a", 0.8534, 0.1817, 0.3157], ["In", "1a", 0.3238, 0.6789, 0.1246], ["In", "1a", 0.9985, 0.9971, 0.6232], ["O", "1a", 0.0056, 0.4437, 0.0039], ["O", "1a", 0.1391, 0.8365, 0.2319], ["O", "1a", 0.154, 0.8232, 0.7419], ["O", "1a", 0.1833, 0.3711, 0.2665], ["O", "1a", 0.1983, 0.3478, 0.7405], ["O", "1a", 0.3219, 0.1103, 0.5026], ["O", "1a", 0.4469, 0.0005, 0.0033], ["O", "1a", 0.541, 0.5504, 0.0022], ["O", "1a", 0.6609, 0.8676, 0.2483], ["O", "1a", 0.664, 0.3473, 0.7592], ["O", "1a", 0.6709, 0.3354, 0.2595], ["O", "1a", 0.6879, 0.8545, 0.7612], ["O", "1a", 0.7731, 0.6719, 0.5034], ["O", "1a", 0.8685, 0.2032, 0.5024]], "relaxed_in": "r²SCAN+U (U = 2.3 eV on Co)", "starting_structure": "a calculated one from the Materials Project"}, "ground_state": {"method": "r²SCAN+U", "program": "our DFT code", "energy_above_hull_meV_per_atom": 17, "magnetic_order": "ferrimagnetic"}, "notes_on_the_results": {"notes": ["The highest energy at which Ba 5p holds most of the states is −11.91 eV, and the next band begins 4.45 eV above that.", "The remaining notes are on the crystal's structure and ground state.", "The crystal's relaxation moved far from the starting structure.", "The crystal's relaxation began in space group P6_3mc with 26 atoms in the primitive cell, and didn't keep that symmetry.", "Its opposed Co moments are equal, as in an antiferromagnet, and it counts as ferrimagnetic only because no symmetry relates their sites.", "The electrons with a U may settle in several states, and this is the lowest that a search found in this cell."]}, "run_times": {"this_property": ["Our DFT code, r²SCAN+U single point with density of states, 2 runs (26 atoms, 108 k-points, 660-point k-mesh for the density of states, spin-polarised): 9.2 to 9.5 min each on 16 vCPUs (AMD EPYC).", "Of these, the runs added for the analysis of the shells (methods run: r²SCAN+U) used 2.5 vCPU-hours.", "Of these, the runs added for the analysis of the band edges (methods run: r²SCAN+U) used 2.5 vCPU-hours.", "A calculation may also rest on runs that weren't added for it."]}}